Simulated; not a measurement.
{"formula": "C14H18O6", "space_group": "P-1", "property": "band gap", "method": {"name": "HSE06, without phonons or spin–orbit coupling, but for the values that name the coupling", "program": "dft", "known_error": "In our tests on crystals of molecules or rare-gas atoms, HSE06's gap was 2 to 4.6 eV narrower than our G₀W₀'s and 3.8 narrower than one measured band gap, though 0.3 above one edge of absorption."}, "notes": ["Coordinates of k are in the reciprocal axes of the conventional cell."], "values": {"band_gap_eV": 4.25, "gap_type": "indirect, but nearly direct", "valence_top_at": "zone-boundary point k = (0.5, 0.5, 0.5)", "conduction_bottom_at": "zone-boundary point k = (0.5, 0, 0)", "least_direct_gap_eV": 4.27, "least_direct_gap_at": "zone-boundary point k = (0.5, 0, 0)", "band_gap_with_spin_orbit_eV": 4.25}, "structure": {"cell": {"a": 4.705, "b": 6.625, "c": 10.78, "alpha": 84.29, "beta": 78.96, "gamma": 71.24}, "sites": [["C", "2i", 0.0162, 0.284, 0.2313], ["C", "2i", 0.0889, 0.9148, 0.3307], ["C", "2i", 0.2325, 0.0911, 0.2877], ["C", "2i", 0.2807, 0.7325, 0.4014], ["C", "2i", 0.2866, 0.6387, 0.9315], ["C", "2i", 0.3992, 0.7167, 0.0207], ["C", "2i", 0.3884, 0.4203, 0.911], ["H", "2i", 0.0343, 0.8518, 0.2516], ["H", "2i", 0.1292, 0.0246, 0.6054], ["H", "2i", 0.1295, 0.4038, 0.1954], ["H", "2i", 0.1831, 0.6432, 0.6976], ["H", "2i", 0.3024, 0.1406, 0.3677], ["H", "2i", 0.33, 0.4433, 0.4613], ["H", "2i", 0.3172, 0.8868, 0.0355], ["H", "2i", 0.3009, 0.3552, 0.8436], ["H", "2i", 0.4398, 0.0319, 0.2181], ["O", "2i", 0.0815, 0.787, 0.8692], ["O", "2i", 0.2103, 0.5556, 0.4042], ["O", "2i", 0.4818, 0.7478, 0.4549]], "relaxed_in": "r²SCAN+rVV10", "starting_structure": "a measured one from the Crystallography Open Database"}, "ground_state": {"method": "r²SCAN+rVV10", "program": "dft", "energy_above_hull_meV_per_atom": 161, "band_gap_eV": 3.34, "magnetic_order": "none"}, "notes_on_the_results": {"notes": ["Spin–orbit coupling doesn't change the gap in r²SCAN on this structure, and so is taken not to change HSE06's.", "The remaining notes are on the crystal's structure and ground state.", "Its volume ends 9% smaller than in the measured structure from which it began. The calculation leaves out thermal and zero-point expansion."]}, "run_times": {"this_property": ["HSE06 single point with band energies (38 atoms, 18 k-points, bands at 6 k-points): 15 s on 16 vCPUs (AMD EPYC).", "r²SCAN single point, 2 runs (38 atoms): 6 s (32 k-points) and 11 s (144 k-points) on 16 vCPUs (AMD EPYC).", "r²SCAN single point with band energies, 3 runs (38 atoms, 32 k-points): from 7 s (bands at 67 k-points) to 11 s (bands at 141 k-points) on 16 vCPUs (AMD EPYC), summing to 25 s.", "r²SCAN+SOC single point with band energies (38 atoms, 32 k-points, with a search for the band edges over many further k-points): 19 s on 16 vCPUs (AMD EPYC).", "Together these used 20 vCPU-minutes.", "Of these, the runs added for a study of the band edges with spin–orbit coupling (methods run: r²SCAN, r²SCAN+SOC) used 16 vCPU-minutes.", "A calculation may also rest on runs that weren't added for it."]}}